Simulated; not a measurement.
{"formula": "Ba2Ga2Ge2As", "space_group": "C2/m", "property": "optical response and colour of a metal", "method": {"name": "r²SCAN", "program": "dft", "known_error": "In our tests on 21 metals, its reflectance near 633 nm missed the measured one by 4 percentage points in the median, but by 19 to 28 in copper, TiN and AuAl₂, and in an earlier test by 38 in VN."}, "notes": ["The spectrum is that of independent particles, without local fields or spin–orbit coupling. The free electrons' damping isn't calculated, but taken as 0.1 eV. The transitions between bands are smeared by 0.1 eV, and their lifetimes, which would smooth peaks and dips, are left out.", "A reflectance is a flat surface's at normal incidence, and the colour is that of its mirror reflection in daylight. They and ε are means over polarisations. The film is free-standing and has that mean ε, and the sunlight is AM1.5G. The sphere is far smaller than the wavelength, and a value for a range is a mean over photon energy.", "The lowest plasmon is taken as the first energy at which ε₁ rises through zero with an ε₂ under 2, or under 5 if that zero is sharp. The strongest peak of energy loss can lie far higher. Over 8 eV ε₁ often grazes zero, so the plasmon can be many eV wide, and another zero could have counted. Its energy hasn't been tested against measurement."], "structure": {"cell": {"a": 10.551, "b": 4.717, "c": 9.331, "beta": 125.01}, "sites": [["Ba", "4i", 0.4353, 0, 0.1988], ["Ga", "4i", 0.2198, 0, 0.3482], ["Ge", "4i", 0.1408, 0, 0.5615], ["As", "2a", 0, 0, 0]], "relaxed_in": "r²SCAN", "starting_structure": "a calculated one from the Alexandria database"}, "values": {"unscreened_plasma_energy_of_free_electrons_eV": 3.25, "least_unscreened_plasma_energy_over_polarisations_eV": 2.47, "polarisation_of_plasmon_and_onset": "in the direction in which the crystal conducts best", "lowest_plasmon_eV": 11.5, "interband_onset_eV": null, "reflectance_percent": {"450 nm": 45, "550 nm": 48, "633 nm": 46, "650 nm": 45}, "permittivity_at_633_nm": {"ε1": 5.5, "ε2": 14}, "interband_ε2": {"0.5 eV": 15, "0.75 eV": 16, "1 eV": 21, "1.25 eV": 20, "1.5 eV": 21, "2 eV": 14, "3 eV": 14, "5 eV": 7.3}, "colour_CIELAB": {"L*": 75, "a*": -2, "b*": 2, "C*": 3}, "sunlight_absorbed_by_an_opaque_piece_percent": 51, "daylight_through_a_10_nm_film_percent": 28, "width_of_hyperbolic_range_eV": 0.0, "absorption_of_a_small_sphere_in_water_um2_per_um3": {"400 to 700 nm": 15, "700 to 1350 nm": 5.5}, "mean_interband_ε2_from_800_to_2500_nm": 19}, "ground_state": {"method": "r²SCAN", "program": "dft", "energy_above_hull_meV_per_atom": 109, "magnetic_order": "none"}, "notes_on_the_results": {"notes": ["The free electrons' plasma energy is 3.25 eV (3.7 along b, 3.4 nearly perpendicular to the ab plane and 2.5 at 5° from a). The plasmon is given for light polarised in the direction in which the crystal conducts best. That polarisation's ε₁ first rises through zero at 0.84 eV, but with an ε₂ of 27 that is too damped to count as a plasmon. The lowest zero that is sharp, or has little loss, is the plasmon at 11.50 eV.", "Up to 8 eV, the mean ε₂ of the transitions between bands has local peaks of 22 at 1.1 eV and 17 at 2.4 eV. For light polarised in the direction in which the crystal conducts best, the ε₂ of the transitions between bands is already over 1 at 0.3 eV, the lowest energy that is looked at, so no onset is given. A clear window, in which it stays under 1 just above the plasmon, is looked for only where the plasmon lies under 5 eV.", "At 633 nm, by axis, ε is 0.78 + 15i along b, 2.2 + 18i nearly perpendicular to the ab plane and 13 + 9.1i at 8° from a. Depending on the polarisation, the reflectance runs from 38 to 50%, a contrast of 12 points.", "The absorption of a small sphere of it in water has no strong, clear peak between 0.5 and 5 eV, but rises to 70 μm² per μm³ by 5 eV. The sphere's plasmon needs ε₁ near −3.5 and a small ε₂.", "From 2.11 eV to 3.89 eV, ε₁ is negative for one polarisation and positive for another, and that is the widest of several such stretches. But to count as hyperbolic it has to be larger in size than ε₂ in both, and no such range is 0.05 eV wide. Within that stretch it comes nearest at 2.72 eV, where ε is −2.1 + 14i at 49° from c and 6.7 + 14i at 14° from a."]}, "run_times": {"this_property": ["r²SCAN single point with independent-particle optics (7 atoms, 324 k-points, 109 bands, k·p interpolation between the k-points): 1.9 min on 4 vCPUs (Intel Xeon)."]}}